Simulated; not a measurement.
{"formula": "MgBeS2", "space_group": "I-42d", "property": "point defect", "of": {"defect": "S vacancy"}, "method": {"name": "r²SCAN supercell at one k-point, searched from several starting structures in PBEsol, corrected for its size, and set against HSE06's band edges", "program": "VASP 6.6.1, with our DFT code for the band edges and the permittivity, and pydefect 0.10.1 for the correction", "known_error": "Seven anion vacancies' levels were 0.6 eV from measured ones on average; formation energies were 0.5 eV off for Schottky and Frenkel pairs, nearly all in halides, and a like calculation of neutral oxygen vacancies was 0.8 eV off."}, "notes": ["Charges from +2 to −4 were calculated, in a supercell of 48 atoms whose images lie 9.9 Å apart. There, at one mean-value k-point, away from Γ, VASP relaxed 22 defect structures with PBEsol, and then, with r²SCAN, the best at each charge that the defect held. A relaxation stops, often at its first step in the second functional, once it is predicted to gain under 4 meV more in the first or 8 meV in the second, and that gain is counted. One that runs out of steps may have up to 50 meV left. The size correction (after Kumagai and Oba) uses a static permittivity of 7.1 to 7.4 by axis.", "The remaining notes are on the crystal's structure and ground state.", "The gap in r²SCAN is typically 20 to 30% too narrow, by our tests."], "caution": "Some of these results are doubtful; see the notes after them.", "structure": {"cell": {"a": 5.361, "c": 10.105}, "sites": [["Mg", "4a", 0, 0, 0], ["Be", "4b", 0, 0, 0.5], ["S", "8d", 0.2986, 0.25, 0.125]], "relaxed_in": "r²SCAN", "starting_structure": "a calculated one from the Alexandria database"}, "values": {"host_band_gap_eV": 4.18, "stable_charges": [2, 1, 0], "transition_levels": [{"charges": "+2/+1", "above_valence_band_eV": 2.11, "below_conduction_band_eV": 2.07}, {"charges": "+1/0", "above_valence_band_eV": 2.5, "below_conduction_band_eV": 1.69}], "formation_energy_with_fermi_level_at_valence_band_top_eV": {"+2": -2.24, "+1": -0.13, "0": 2.37, "-1": 6.77, "-2": 11.24}, "formation_energy_with_fermi_level_in_mid_gap_eV": 1.94, "growth_for_these_energies": {"favours_the_defect": "most", "chemical_potentials_from_elements_at_0_K_eV": {"S": -2.44}, "in_equilibrium_with": ["the phases into which the crystal would decompose, in its place", "elemental Be", "solid BeS from the Materials Project"]}, "opposite_growth": {"chemical_potentials_from_elements_at_0_K_eV": {"S": 0.0}, "in_equilibrium_with": ["the phases into which the crystal would decompose, in its place", "elemental S"], "adds_to_formation_energy_eV": 2.44}, "unpaired_electrons": {"+2": 0, "+1": 1, "0": 0}, "capture_of_a_carrier": {"charge_before": 1, "captures": "hole", "zero_phonon_line_eV": 2.11, "relaxation_energy_eV": 1.31, "mean_phonon_energy_meV": 32, "huang_rhys_factor": 41.0, "classical_barrier_to_nonradiative_capture_eV": 0.12, "emission_peak_if_radiative_eV": 0.79, "emission_width_at_300_K_eV": 0.65}}, "ground_state": {"method": "r²SCAN", "program": "our DFT code", "energy_above_hull_meV_per_atom": 63, "magnetic_order": "none"}, "notes_on_the_results": {"notes": ["Aligned by the mean electrostatic potential, HSE06's valence-band top lies 0.44 eV below r²SCAN's, and its conduction-band bottom 0.08 eV above r²SCAN's, whose gap is 3.66 eV with the supercell's settings. Unless it is said below, a deep level stays put while those edges move, so its depth changes by that edge's shift.", "No negative state was found to be stable in the gap (though the crossing (0/−1) lies only 0.22 eV inside the conduction band).", "At a charge of +2, its 2 nearest Be (at first 2.13 Å away) move about 0.55 Å outwards, and its 2 nearest Mg (at first 2.44 Å away) move about 0.55 Å outwards. At a charge of +1, with one unpaired electron and 54% of the atoms' spin on two Mg and two S, its 2 nearest Be (at first 2.13 Å away) move about 0.45 Å outwards, and its 2 nearest Mg (at first 2.44 Å away) move about 0.1 Å inwards. At a charge of 0, its 2 nearest Be (at first 2.13 Å away) move about 0.1 Å outwards, and its 2 nearest Mg (at first 2.44 Å away) move about 0.4 Å inwards.", "At a charge of −2 it or the atoms near it can rearrange, but the best such structure that was found misses being stable by 0.52 eV where it comes nearest: one Be atom nearby moves 1.0 Å, and then has 2 S at 2.13 Å and 1 Be at 2.13 Å, while one other Be atom moves 1.0 Å.", "These energies put the crystal 63 meV per atom above its competing phases of other formulas, so it is taken as level with them, which narrows the chemical potentials' range or fixes them.", "At a charge of +1 the defect can capture a hole from the valence-band top, which frees 2.11 eV. The atoms then move, by 5.1 amu^½ Å in mass-weighted distance, and give 1.31 eV to phonons, so the emission peaks at 0.79 eV. Of that relaxation, 0.28 eV is the correction for the cell's size, mostly for the ions' polarisation beyond it. The motion and its forces are only those within the cell. By the forces that set off that motion, the phonons' mean energy is 32 meV, and so the Huang–Rhys factor is 41. That makes the band 0.48 eV wide at half its height in the cold, and 0.65 eV at 300 K. The two states' parabolas cross 0.12 eV up, which is the classical barrier to capture without light. Any error in HSE06's gap passes into these energies. Stiff modes rule the phonons' mean energy, so the Huang–Rhys factor is a lower bound. In our tests in GaN, this method's emission peaks were 0.15 to 0.9 eV too low.", "With the Fermi level at the valence-band top, the formation energy is 16.70 eV at a charge of −3 and 22.80 eV at −4. By these runs those charges are never stable, and in a larger cell the defect may not keep them.", "With the Fermi level less than 1.12 eV above the valence-band top its energy is below zero, so it would form until it had pushed the Fermi level back. No growth is in equilibrium with so unstable a crystal. Its own atoms' chemical potentials are on average 0.06 eV higher than those that are used, and one element's may be many times that, which would shift the formation energies, but not the levels.", "Only the nearest neighbours are listed, so longer bonds may be left out. HSE06 often makes so wide a gap too narrow, by a few tenths of an eV or, in the widest, by over 2 eV, so levels may lie further from one edge or both than is given, and one just inside the true gap may be missed. The edges' error also passes into the formation energies of charged states, and of those with a shallow or localised carrier."]}, "run_times": {"this_property": ["Our DFT code, r²SCAN single point (8 atoms, 75 k-points): 3 s on 4 vCPUs (Intel Xeon 6975P-C).", "Our DFT code, HSE06 single point (8 atoms, 32 k-points): 5 s on 16 vCPUs (AMD EPYC).", "Our DFT code, r²SCAN single point with band energies (8 atoms, 147 k-points, bands at 4 k-points): 3 s on 4 vCPUs (Intel Xeon 6975P-C).", "Our DFT code, r²SCAN DFPT Γ-point phonons, permittivity and Born charges with their ground state (8 atoms, 75 k-points, further k-points of its own for the field's response): 24 s on 4 vCPUs (AMD EPYC).", "pydefect, finite-size charge corrections, 26 runs: 2 to 3 s each on 4 vCPUs, summing to 54 s.", "Its runs, timed or not, include those on the perfect crystal, and any on an element, but not those behind its hull of competing phases."]}}